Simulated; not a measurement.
{"formula": "Er2S3", "space_group": "P2_1/m", "property": "relaxed structure and ground state", "method": {"name": "rev-vdW-DF2", "program": "VASP 6.6.1", "in_general": "The crystal is relaxed with density functional theory in VASP, a plane-wave PAW code, using rev-vdW-DF2, a nonlocal van der Waals functional, with spin. DFT starts from a learned potential's guess (PET-MAD or PET-OMat) where that lies near the starting structure, and from the starting structure too where the guess goes far. A few collinear magnetic orders are tried wherever a moment survives, and the relaxation keeps the starting symmetry unless such an order lowers it. All this is at 0 K, for perfectly ordered crystals, without zero-point energy, spin–orbit coupling or a Hubbard U. VASP gives the energies, forces and stresses, and our own optimiser moves the atoms and the cell, with the stress corrected for the finite cutoff.", "caveats": ["Holding 4f in the core can leave false steps in formation energy against La and Lu, which keep it in the valence. We haven't measured them in rev-vdW-DF2. A frozen 4f shell overstates the lanthanides' contraction. In our r²SCAN tests against measured cells, insulators' volumes were typically 2% too large with Pr or Nd and 1 to 2% too small with Dy to Tm, against 0.5% too large with Y, La or Lu.", "Our PAW files hold the 4f electrons of Er in the core, as those of a trivalent ion, so its 4f moments and levels are left out unless a method treats that shell by name."]}, "notes": ["Er is calculated as trivalent, with its 4f electrons held in the core, so their moment and levels are left out.", "Holding 4f in the core can leave false steps in formation energy against La and Lu, which keep it in the valence. We haven't measured them in rev-vdW-DF2. A frozen 4f shell overstates the lanthanides' contraction. In our r²SCAN tests against measured cells, insulators' volumes were typically 2% too large with Pr or Nd and 1 to 2% too small with Dy to Tm, against 0.5% too large with Y, La or Lu."], "structure": {"cell": {"a": 10.057, "b": 3.952, "c": 17.422, "beta": 98.67}, "sites": [["Er", "2e", 0.0143, 0.25, 0.1013], ["Er", "2e", 0.3107, 0.25, 0.4787], ["Er", "2e", 0.312, 0.25, 0.7791], ["Er", "2e", 0.3759, 0.25, 0.07], ["Er", "2e", 0.6697, 0.25, 0.7188], ["Er", "2e", 0.9504, 0.25, 0.3849], ["S", "2e", 0.1333, 0.25, 0.9682], ["S", "2e", 0.1794, 0.25, 0.3172], ["S", "2e", 0.2339, 0.25, 0.6265], ["S", "2e", 0.4458, 0.25, 0.9246], ["S", "2e", 0.4935, 0.25, 0.2324], ["S", "2e", 0.5472, 0.25, 0.5764], ["S", "2e", 0.7884, 0.25, 0.8692], ["S", "2e", 0.8642, 0.25, 0.2185], ["S", "2e", 0.8855, 0.25, 0.5332]], "relaxed_in": "rev-vdW-DF2", "starting_structure": "a measured one from the Crystallography Open Database", "before_relaxation": {"space_group": "P2_1/m", "cell": {"a": 10.072, "b": 3.976, "c": 17.389, "beta": 98.66}, "sites": [["Er", "2e", 0.0132, 0.25, 0.1014], ["Er", "2e", 0.311, 0.25, 0.4794], ["Er", "2e", 0.313, 0.25, 0.7796], ["Er", "2e", 0.3755, 0.25, 0.07], ["Er", "2e", 0.6705, 0.25, 0.7188], ["Er", "2e", 0.9508, 0.25, 0.3849], ["S", "2e", 0.1331, 0.25, 0.9685], ["S", "2e", 0.1795, 0.25, 0.3171], ["S", "2e", 0.2321, 0.25, 0.6269], ["S", "2e", 0.4474, 0.25, 0.9244], ["S", "2e", 0.4925, 0.25, 0.2323], ["S", "2e", 0.5481, 0.25, 0.5762], ["S", "2e", 0.7892, 0.25, 0.8688], ["S", "2e", 0.863, 0.25, 0.2176], ["S", "2e", 0.8847, 0.25, 0.5335]]}}, "values": {"volume_Å3_per_atom": 22.82, "density_g_per_cm3": 6.27, "formation_energy_eV_per_atom": -2.183, "band_gap_eV": 1.37, "least_direct_gap_eV": 1.37, "magnetic_order_without_4f_moments": "none"}, "measured": ["Measured at an unlisted temperature: a = 10.072 Å, b = 3.976 Å, c = 17.389 Å and β = 98.66° (Journal of Alloys and Compounds 323, 91, 2001; COD 1526828). The relaxed volume is 0.6% smaller. In the measured cell, the relaxed fractional coordinates put every atom within 0.02 Å of its measured place."], "notes_on_the_results": {"notes": ["Relaxed Er₂S₃: space group P2_1/m, 30 atoms in the primitive cell, 22.82 Å³ per atom, 6.27 g/cm³", "Neighbours: Er1 and Er3 have 6 S at 2.65 to 2.81 Å [ErS₆ octahedron, angles 77 to 109°]. Er2, Er4 and Er6 have 7 S at 2.66 to 2.92 Å. Er5 has 6 S at 2.60 to 2.78 Å [ErS₆ octahedron, angles 84 to 98°]. S1, S2, S3 and S8 have 4 Er at 2.62 to 2.92 Å. S4 and S6 have 4 Er at 2.60 to 2.73 Å. S5, S7 and S9 have 5 Er at 2.71 to 2.90 Å. The shortest Er–Er distance is 3.74 Å.", "Formation energy: −2.183 eV per atom, from hcp Er (space group P6_3/mmc) and orthorhombic S₈ (space group Fddd).", "Magnetism: no moments survive from a start with parallel spins. Er's 4f moment is left out, since its 4f electrons are held in the core.", "Band gap (rev-vdW-DF2): 1.37 eV, direct, at Γ."]}, "run_times": {"this_calculation": ["The learned potential PET-OMat, first guess at the structure, which DFT may not use (30 atoms): 8 s on 4 vCPUs (Intel Xeon).", "VASP, rev-vdW-DF2 single point, 2 runs (30 atoms): 2.2 min (30 k-points) and 3.3 min (8 k-points, spin-polarised, light settings) on 32 vCPUs.", "The learned potential PET-OMat, finite-difference Hessian to precondition DFT's relaxation (30 atoms): 10 s on 4 vCPUs (Intel Xeon).", "VASP, rev-vdW-DF2 relaxation (30 atoms, 8 k-points, 3 steps): 3.9 min on 32 vCPUs (AMD EPYC).", "VASP, rev-vdW-DF2 single point with band energies (30 atoms, 16 k-points, bands at 57 k-points): 5.4 min on 32 vCPUs (AMD EPYC).", "Together these used 7.9 vCPU-hours."]}}